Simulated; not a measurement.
{"material": "Pm-3m LaCd(110) on P6₃/mmc RhTe(10-10)", "family": "joints between two conductors", "design": {"substrate": "RhTe", "film": "LaCd", "fit": 1}, "method": "One abrupt interface between two stoichiometric slabs in vacuum, at 0 K, with the film strained to the substrate. Indices are on the axes of each space group's standard setting. Each crystal was relaxed beforehand in r²SCAN+rVV10 in VASP. The learned potential PET-MAD ranked its faces and endings, and with D3 chose the arrangement, and but for magnetic metals and some other magnets set the film's thinning and inner displacements and each slab's far face, which DFT holds as they are. r²SCAN+rVV10 in our DFT code (PAW, 480 eV, dipole correction) relaxed up to 6 Å on each side of the interface, and the same atoms of each slab alone, for up to three pairs of endings. The values are those of the pair with the highest work of separation less the cost of its two cuts, which is the potential's less what the bare slabs gain in DFT.", "check_against_measurements": {"summary": "The works were compared with published values for 30 pairs. The 6 pairs of solid elements, whose values rest on estimated surface energies, were 0.27 J/m² off (root mean square), but the 24 of a metal on a carbide, nitride or boride, mostly measured as liquid drops and then raised by 28% (the median by which the solid metals' calculated surface energies exceed their liquids' measured surface tensions), were 1.3 J/m² too high on average, and their differences hardly beat predicting none (1.15 against 1.26 J/m²). The work functions of 41 faces, nearly all of elements, were 0.31 eV off, and 0.11 eV too low on average. Works between other compounds, and the distance, are unchecked. About a fifth of the library was added after this comparison: most of its magnets, ordered alloys and semimetals, every crystal of over 24 atoms, and those with Pr, Nd or a noble gas.", "properties": {"work of separation": {"bar": "missed, with an error in a change of 1.18 J/m², against a bar of 0.45 and 1.44 for predicting no change", "least_change_taken_as_resolved": "1.45 J/m²"}, "contact potential": {"bar": "missed, with an error in a change of 0.41 eV, against a bar of 0.30 and 0.82 for predicting no change", "least_change_taken_as_resolved": "0.45 eV"}}}, "warnings": ["Nothing tests how far the two crystals would react in time, or whether this interface could be grown. Other faces, endings or oxygen contents can give very different values."], "substrate": {"formula": "RhTe", "space_group": "P6_3/mmc", "lattice_lengths_A": [4.006, 4.006, 5.693], "face": "(10-10)", "cells_in_the_ending": 1, "outer_planes_before_relaxing": "Te, Rh₂ at 1.2 Å, Te at 2.3 Å", "on_the_relaxed_bare_face": "each element's outermost atom lies at a depth of 0.0 Å for Te and 1.2 Å for Rh", "bare_work_function_eV": 4.8}, "film": {"formula": "LaCd", "space_group": "Pm-3m", "lattice_lengths_A": [3.905, 3.905, 3.905], "face": "(110)", "cells_in_the_ending": 1, "outer_planes_before_relaxing": "LaCd, LaCd at 2.8 Å", "on_the_relaxed_bare_face": "each element's outermost atom lies at a depth of 0.0 Å for Cd and 0.0 Å for La", "note": "The lattice lengths are the unstrained crystal's, and the bare levels the strained film's.", "bare_work_function_eV": 3.27}, "fit": "1 cell of LaCd(110) on 1 of RhTe(10-10), with [001] along [1-210], in 22.8 Å² and 26 atoms; the film is strained by +3.1% and +2.6% in the plane and −2.7% along its normal", "values": {"work_of_separation_J_per_m2": 2.31, "shortest_distance_across_A": 3.0, "contact_potential_eV": -1.53}, "standard_errors": {}, "definitions": {"work_of_separation_J_per_m2": "The energy to part the interface into two relaxed slabs, with the film still strained.", "shortest_distance_across_A": "The shortest distance between an atom of the substrate and one of the film.", "contact_potential_eV": "The film's work function less the substrate's, on the bare faces that join."}, "search": ["the learned potential PET-MAD, with D3's dispersion, relaxed 32 placings, and has a work of separation of 2.42 J/m² for this one", "RhTe ends, before relaxing and in one cell of its face, in Te, Rh₂ at 1.2 Å, Te at 2.3 Å", "LaCd ends, before relaxing and in one cell of its face, in LaCd, LaCd at 2.8 Å"], "other_endings": [], "bonding": "shortest distance across 3.00 Å (Cd–Te, the film's atom first); contacts within 1.17 times their covalent radii and 0.7 Å of both atoms' shortest: Cd–Te 8.8 per nm² at 3.00 Å, La–Te 13.2 per nm² at 3.11–3.49 Å, La–Rh 17.5 per nm² at 3.36 Å", "structure": {"cell_A": [[4.006, 0.0, 0.0], [0.0, 5.693, 0.0], [0.0, 0.0, 38.4]], "symbols": "Te Rh Rh Te Te Rh Rh Te Te Rh Rh Te Te Rh Rh Te La Cd La Cd La Cd La Cd La Cd", "substrate_atoms": 16, "positions_from_the_learned_potential_A": [[4.0, 1.42, 6.68], [2.0, 0.05, 7.92], [2.0, 2.79, 7.91], [4.0, 4.27, 8.87], [2.0, 1.42, 10.14], [4.01, 5.69, 11.22], [0.0, 2.85, 11.22], [2.0, 4.27, 12.4], [0.0, 1.42, 13.56], [2.0, 5.69, 14.71], [2.0, 2.85, 14.72], [4.0, 4.27, 15.86], [2.0, 1.41, 17.02], [0.0, 0.04, 18.22], [4.0, 2.79, 18.22], [2.0, 4.26, 19.21], [2.0, 1.4, 31.72], [0.0, 4.25, 31.67], [2.0, 4.25, 29.06], [4.0, 1.4, 29.15], [2.0, 1.4, 26.42], [4.0, 4.25, 26.42], [2.0, 4.23, 23.9], [4.0, 1.39, 23.5], [2.0, 1.41, 20.51], [4.0, 4.24, 21.44]], "relaxed_positions_A": [[4.0, 1.42, 6.68], [2.0, 0.05, 7.92], [2.0, 2.79, 7.91], [4.0, 4.27, 8.87], [2.0, 1.42, 10.14], [4.01, 5.69, 11.22], [0.0, 2.85, 11.22], [2.0, 4.27, 12.4], [0.0, 1.42, 13.56], [2.0, 5.69, 14.72], [2.0, 2.85, 14.72], [4.01, 4.27, 15.86], [2.0, 1.42, 17.03], [-0.0, 0.04, 18.2], [4.0, 2.79, 18.2], [2.0, 4.26, 19.28], [2.0, 1.4, 31.83], [0.0, 4.25, 31.78], [2.0, 4.25, 29.16], [4.01, 1.4, 29.26], [2.0, 1.4, 26.52], [4.0, 4.25, 26.52], [2.0, 4.24, 23.95], [4.0, 1.39, 23.47], [2.0, 1.42, 20.52], [4.0, 4.26, 21.51]], "largest_force_eV_per_A": 0.028}, "run_times": ["structure search with the learned potential PET-MAD and D3 (26 atoms): 95 s on 16 vCPUs (AMD EPYC).", "r²SCAN+rVV10 relaxation of a slab in our DFT code, 2 runs (16 to 26 atoms): 43 to 76 s each on 16 vCPUs (AMD EPYC).", "r²SCAN+rVV10 single point of a slab in our DFT code, 3 runs (10 to 26 atoms): 19 to 52 s each on 16 vCPUs (AMD EPYC, Intel Xeon).", "r²SCAN+rVV10 relaxation of a slab in our DFT code (10 atoms): 43 s on 16 vCPUs (AMD EPYC)."]}